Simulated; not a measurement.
{"formula": "BaSnF4", "space_group": "P4/nmm", "property": "point defect", "of": {"defect": "Sn on Ba's site"}, "method": {"name": "r²SCAN+rVV10 supercell at one k-point, searched from several starting structures in PBEsol, corrected for its size, and set against HSE06's band edges", "program": "VASP 6.6.1, with our DFT code for the band edges and the permittivity, and pydefect 0.10.1 for the correction", "known_error": "This sort of defect wasn't checked systematically, but donors' levels deeper than 0.1 eV were 0.4 eV from measured ones on average, and anion vacancies' 0.6 eV; formation energies were 0.5 eV off for Schottky and Frenkel pairs, nearly all in halides, and a like calculation of neutral oxygen vacancies was 0.8 eV off."}, "notes": ["Charges from +2 to 0 were calculated, in a supercell of 60 atoms whose images lie 9.6 Å apart. There, at one mean-value k-point, away from Γ, VASP relaxed ten defect structures with PBEsol, and then, with r²SCAN+rVV10, the best at each charge that the defect held. A relaxation stops, often at its first step in the second functional, once it is predicted to gain under 4 meV more in the first or 8 meV in the second, and that gain is counted. One that runs out of steps may have up to 50 meV left. The size correction (after Kumagai and Oba) uses a static permittivity of 8 to 34 by axis.", "Only the nearest neighbours are listed, so longer bonds may be left out.", "The remaining notes are on the crystal's structure and ground state.", "The gap of a halide in r²SCAN+rVV10 is typically 25 to 35% too narrow, by our tests."], "caution": "Some of these results are doubtful; see the notes after them.", "values": {"stable_charges": null, "transition_levels": null, "formation_energy_with_fermi_level_at_valence_band_top_eV": null, "formation_energy_with_fermi_level_in_mid_gap_eV": null}, "structure": {"origin_choice": 2, "cell": {"a": 4.307, "c": 10.822}, "sites": [["Ba", "2c", 0.25, 0.25, 0.1367], ["Sn", "2c", 0.25, 0.25, 0.6199], ["F", "2a", 0.75, 0.25, 0], ["F", "2c", 0.25, 0.25, 0.8116], ["F", "4f", 0.75, 0.25, 0.3186]], "relaxed_in": "r²SCAN+rVV10", "starting_structure": "a calculated one from the Materials Project"}, "ground_state": {"method": "r²SCAN+rVV10", "program": "our DFT code", "energy_above_hull_meV_per_atom": 0, "magnetic_order": "none"}, "notes_on_the_results": {"notes": ["The band edges are HSE06's, by our DFT code, 4.4 eV apart. Aligned by the mean electrostatic potential, HSE06's valence-band top lies 0.43 eV below r²SCAN+rVV10's, and its conduction-band bottom 0.19 eV above r²SCAN+rVV10's, whose gap is 3.78 eV with the supercell's settings. These values leave out spin–orbit coupling, which narrows the ground state's gap by 0.02 eV. Unless it is said below, a deep level stays put while those edges move, so its depth changes by that edge's shift.", "The defect's levels aren't settled, since at a charge of +2 the whole cell rearranged. Started from the same rearrangement, the perfect supercell gains nothing that matters in PBEsol, so the rearrangement is the defect's own, and reaches too far for this cell.", "The study goes on without counting those runs of the defect, so none of the numbers below is settled. That leaves no calculated state at a charge of +2, though one there may be stable. It may lie far lower, so any formation energy below may be far too high, and any charge beyond those that were calculated is a guess. As the Fermi level rises through the gap, the defect's charge goes from +1 to 0. (+1/0) lies 0.87 eV above the valence-band top and 3.54 eV below the conduction-band bottom.", "At a charge of +1, with one unpaired electron and 52% of the atoms' spin on one Sn, it has 8 F at 2.22 to 3.20 Å, where Ba had 12 F at 2.61 to 3.10 Å (of which 4 F are now 3.44 to 3.57 Å away), and lies 0.4 Å off the site. At a charge of 0, it has 8 F at 2.23 to 3.26 Å, where Ba had 12 F at 2.61 to 3.10 Å (of which 4 F are now 3.33 to 3.42 Å away), and lies 0.4 Å off the site.", "Formation energy, not settled: −0.35 eV with the Fermi level in mid-gap (−1.22 eV at the valence-band top and −0.35 eV at the conduction-band bottom), under the conditions of growth that favour the defect most, with chemical potentials, counted from the elements at 0 K, of 0.00 eV for Sn and −5.69 eV for Ba, in equilibrium with solid SnF₂ from the Materials Project. Under the conditions that favour it least, it costs 0.68 eV more. Where the energy is below zero, the defect would form until it had moved the Fermi level.", "At a charge of +1 the defect can capture an electron from the conduction-band bottom, which frees 3.54 eV. Its luminescence isn't settled, since its levels aren't, so these numbers are only for information. The atoms then move, by 3.7 amu^½ Å in mass-weighted distance, and give 1.54 eV to phonons, so the emission peaks at 2.00 eV. Of that relaxation, 0.41 eV is the correction for the cell's size, mostly for the ions' polarisation beyond it. The motion and its forces are only those within the cell. By the forces that set off that motion, the phonons' mean energy is 48 meV, and so the Huang–Rhys factor is 32. That makes the band 0.64 eV wide at half its height in the cold, and 0.75 eV at 300 K. The two states' parabolas cross 0.65 eV up, which is the classical barrier to capture without light. Any error in HSE06's gap passes into these energies.", "At a charge of +2 at least one starting structure didn't settle, or rearranged the whole cell, and is left out. No run was made at a negative charge, since the search stops where PBEsol shows no level of the defect's own for more electrons, so such a state isn't ruled out.", "These further numbers aren't settled. A state at a charge of +2 isn't counted, since the whole cell rearranged. If it is counted, then by r²SCAN+rVV10's own states, at +2, +1 and 0, (+2/0) lies 1.21 eV above the valence-band top."]}, "run_times": {"this_property": ["Our DFT code, r²SCAN single point, 2 runs (12 atoms): 11 s (64 k-points) and 20 s (196 k-points) on 4 vCPUs (AMD EPYC).", "Our DFT code, r²SCAN single point with band energies, 5 runs (12 atoms): from 8 s (64 k-points, bands at 4 k-points) to 13 s (64 k-points, bands at 42 k-points) on 4 vCPUs (AMD EPYC), summing to 50 s.", "Our DFT code, HSE06 single point with band energies (12 atoms, 36 k-points, bands at 3 k-points): 40 s on 16 vCPUs (AMD EPYC).", "Our DFT code, r²SCAN DFPT Γ-point phonons, permittivity and Born charges with their ground state (12 atoms, 64 k-points, further k-points of its own for the field's response): 21 s on 16 vCPUs (AMD EPYC).", "pydefect, finite-size charge corrections, 8 runs: 3 s each on 4 vCPUs (AMD EPYC), summing to 24 s.", "Its runs, timed or not, include those on the perfect crystal, and any on an element, but not those behind its hull of competing phases."]}}